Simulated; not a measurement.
{"formula": "TaVGaC", "space_group": "P-6m2", "property": "Bader charges", "method": {"name": "r²SCAN, with Bader's analysis of the density", "program": "our DFT code", "known_error": "In our tests on over 100 crystals, our DFT code's and VASP's mean charges of an element differed by 0.01 e in the median, and by about 0.3 e at most, in perchlorates, where our DFT code's match a calculation with all the electrons."}, "notes": ["A Bader charge is not an oxidation state: in a salt it's usually smaller, and in an alloy it also counts how the atoms share the space.", "Our own script averages the atoms' charges, and gives any maximum of the density on a bond between two like atoms of a non-metal or metalloid to those atoms.", "Electrons between the atoms, as in an electride, count as an atom's unless the density has a maximum there.", "The values leave out spin–orbit coupling."], "caution": "The crystal's structure or ground state is in some doubt; see the notes after the results.", "structure": {"cell": {"a": 3.033, "c": 13.13}, "sites": [["Ta", "2g", 0, 0, 0.3329], ["V", "2h", "1/3", "2/3", 0.1567], ["Ga", "1a", 0, 0, 0], ["Ga", "1d", "1/3", "2/3", 0.5], ["C", "2i", "2/3", "1/3", 0.2354]], "relaxed_in": "r²SCAN", "starting_structure": "a calculated one from the Open Quantum Materials Database"}, "values": {"mean_charges_e": {"Ta": 1.3, "V": 1.25, "Ga": -0.65, "C": -1.9}, "mean_basin_volumes_Å3": {"Ta": 13.5, "V": 9.6, "Ga": 18.3, "C": 10.9}}, "ground_state": {"method": "r²SCAN", "program": "our DFT code", "energy_above_hull_meV_per_atom": 21, "magnetic_order": "antiferromagnetic", "kind_of_order_is_decided_in_this_method": false}, "notes_on_the_results": {"notes": ["The remaining notes are on the crystal's structure and ground state.", "The magnetic order is undecided, since the lowest states are too close to rank with confidence. DFT often gives a metal weak moments that the real one lacks, so this one's may not be real."]}, "run_times": {"this_property": ["Our DFT code, r²SCAN single point with Bader charges (16 atoms, 512 k-points, spin-polarised): 1.9 min on 16 vCPUs (Intel Xeon)."]}}